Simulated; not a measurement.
{"film": "Ru", "face": "Ru(0001)", "precursor": "[RuCl2(CO)3]2", "co_reactants": ["SiH(CH3)3"], "about": "A calculated cycle of thermal atomic layer deposition (ALD), in growth on one face of the film itself, so it says nothing of nucleation on another material. Its values are calculated, and use a measurement only where they say so. The precursor and the process may never have been tried, and volatility wasn't calculated. * marks an adsorbed species, (g) a gas and (s) a solid. Formulas show which atoms are joined, and no multiple bonds.", "caveat": "In rev-vdW-DF2's tests of this slab with Cl, CO and an adatom, a finer k-mesh than the energies' moved an energy of adsorption by up to 0.01 eV (0.5%), a wider cell (where the site was the same) by 0.01 eV (0.6%), and more held layers by 0.07 eV (3.3%), where the percentages are of those energies' mean size.", "series": ["Thermal ALD on Ru(0001) with SiH(CH3)3, in which the metal's precursor changes", "Thermal ALD on Ru(0001) from [RuCl2(CO)3]2, in which the co-reactant changes", "Thermal ALD from [RuCl2(CO)3]2 and SiH(CH3)3, in which the film or its face changes"], "conditions": "[RuCl2(CO)3]2 at 10 Pa for 2 s, then SiH(CH3)3 at 100 Pa for 10 s, each followed by 5 s in vacuum. Single RuCl2(CO)3 units are in equilibrium with larger molecules, which are taken to land as such units with no barrier.", "method": {"slab": "The slab was cut from the crystal at rev-vdW-DF2's lattice (a = 2.711, c = 4.276 Å), and is 6.4 Å thick, with its lowest 50% of atoms held.", "dft": "Plane-wave PAW DFT in our DFT code. Each adsorbed fragment and each step was calculated alone on a slab about 11 to 14 Å wide. Learned potentials proposed poses and paths, and rev-vdW-DF2 gave the structures and the adsorbates' harmonic vibrations. r²SCAN+rVV10, optB88-vdW and RPBE are single points on those. optB88-vdW is close kin to rev-vdW-DF2, so their agreement shows little. RPBE has no dispersion, and can leave a molecule unbound on those structures, which acts as a false barrier to its landing, so its kinetics means little for bulky precursors.", "network": "The steps were listed by rule: the loss of each ligand, the scissions of small fragments, chosen transfers of H and of ligands, and the ways to volatile products. A step outside that list may be faster. A metal complex or silane that any of our cycles doses is taken only in the pose in which it lands, even where a step makes it on the face. Some have a form that is lower by 0.2 to about 2 eV, so such a step can be far too slow. No step here joins C* to C2*, which can matter. ", "rates": "Harmonic transition-state theory, on the adsorbates' own modes less a saddle's lowest, with those under 50 cm⁻¹ raised to that, and ideal gases with their full entropy. There's no tunnelling, and equivalent paths count once. Diffusion and a molecule's landing in its adsorbed state are assumed to have no barrier. An atom joins or leaves a solid, with no barrier, as a bare adatom. On a flat face a lone one usually lies well above the solid, so the last ligand may leave more easily at a real step or island. A metal atom can also do so with one of the face's O, as at a kink, and in a further run with one halogen. Either can give etching, which may or may not be real. Where DFT's layers of a compound film's own elements, or of Al or Zn, gather into islands, atoms also pass straight between those and the solids, which can speed etching as well as growth, though a step's values are a lone adatom's. Other atoms first have to leave theirs.", "simulation": "Our own mean-field rate equations, with 15 sites a nm² and nothing fitted to measurements, ran from the clean face for up to 100 cycles. Residues can go on building up for thousands, so even a growth that isn't marked as still changing may later fall, or stop. By-products never return, one with a metal, Si or B but no C or H leaves no faster than its vapour pressure in that functional allows (where it isn't also a reactant, and the calculated solids and 100 Pa of O2 can make it up; RPBE's is often many powers of ten above the others', and can give false etching), and the face keeps its structure. In a cycle, residues stay on top and block the face, and a solid that their chemical potentials favour is only noted. The precursor was also run by itself, on the steps that all its cycles on this face share, and once more with its metal's carbides, nitrides, oxides and phosphides free to grow and one atomic layer of the film within reach. Any carbon of its own can also become graphite, with no barrier, in a third such run, and in no other. In those three its own O, and its N except on a nitride, are crowded as its other fragments are. No other solid has a surface of its own, so the model can miss the growth of an oxide that ends a real window. The cycles ended sooner only where they repeated exactly, or were very slow to integrate. Any others are marked as still changing if their deposit varied by over 5% plus 0.005 atoms a nm² in the last 30, unless they swing. A swing's mean can depend on the time steps. Si or B that nothing takes up stays adsorbed, so its dose limits itself by assumption. Bare foreign adatoms that are under 1e-20 a site name no solid, unless the face also holds islands of them, or bare carbon chains. A gas whose solids weren't calculated is assumed to have another halide's vapour pressure: RuCl3 takes RuI3's. In rev-vdW-DF2 at 300 °C, 37 pairs of one metal's like chlorides, bromides and iodides, of which at least one was under 100 Pa, differed by a mean 0.8 powers of ten (6% of the free energy of vaporisation), and Mo's and Rh's fluorides by up to 4.", "crowding": "A fragment's binding weakens as in DFT's layers of it, or of one with the same two or more atoms other than H, and steeply beyond the densest, which a small cell can make too sharp for a large ligand. Any other, and NH3, is raised by the layer's spreading pressure times its van der Waals footprint, and if it's volatile by at most its binding. Any attraction in DFT's layers is left out, unless single atoms gather into islands. A gas with a calculated vapour pressure counts as volatile above 1e-4 Pa, a sharp switch that can itself start or stop the growth. Only this cycle's own layers lend their curves, so another cycle on this face may crowd the same fragment differently. A molecule that may lie on top of the layer takes almost no room, so one that evaporates slowly can pile up past a layer. A metal complex's saddle is raised as its reactants are, and any other by the mean of its two sides. There are no hydrogen bonds between unlike species, so NH3 and H2O are hindered too much. In 5678 of our rev-vdW-DF2 calculations of a fragment or a saddle in a layer of another, made after this rule was chosen, the mean rise was 0.52 eV, and 0.80 eV by this rule, whose mean error was 0.50 eV (77% of the rises' mean size). 40% of those layers were of O, CO, Cl or F, and 75% on pure metals. A full layer can jam, since a step's products need their whole size in it, which can give a false lack of growth. Growth can be very sensitive to those sizes: making one residue 7% smaller cut one cycle's a hundredfold, and giving fragments that differ only in H their own sizes, in place of one, moved some onsets by over 200 K, in several functionals alike. The model also assumes that H crowds only H, that bare metal atoms crowd only each other, that a co-reactant's own O, N, halogen, Si, B, Al or Zn species crowd only each other (but for O beside a halide or oxide precursor), and that all the rest crowd each other. In DFT's layers those groups do crowd each other. The assumption stands in for a real layer's defects and for reactions on top of it, so the groups' amounts can add up to more than a real face holds. One further run has a single group."}, "checks_against_measurements": ["This model missed our pass mark against published processes (70% of each outcome right, and temperatures within 50 K, better than guessing their median and 75% in order). So did an earlier version, whose cases guided its changes. It ran at its own doses, on flat faces, and is fitted to no case, but wasn't built blind to any. Growth counted, self-limited or not, at any temperature that the paper tried, unless one foreign solid stayed favoured. The figures are rev-vdW-DF2's. Its new cases are too few for a pass. Of 6 processes that grew the metal, it grew it in 3, but all of those are just old cases with one more dose. In 6 that grew an oxide or a nitride, it grew no metal, but nothing else either. For 7 precursors, its temperatures of decomposition were a mean 219 K from the published ones (42% of the absolute temperature; +162 K with its sign), or 120 K (23%; +40 K) if their carbon can become graphite, against 85 K for guessing their median. Many of the published ones are only upper bounds, and one is disputed. On the old cases, which are no test of the changes, it grew the metal in 19 of the 24 that did (RPBE in 4, and rev-vdW-DF2 in 2 if every adsorbate crowds every other), and wrongly in 3 of the 11 that didn't. It was off by 78 K (16%; +58 K) in 18 lowest reported temperatures of growth, against 47 K for guessing, and by 267 K (50%; +255 K) in 8 of decomposition, or 126 K (24%; +37 K) with graphite, against 86 K. Temperatures outside 50 to 650 °C count as those ends, and without graphite 9 of the 15 precursors didn't decompose below 650 °C. Most of the processes that grew the metal burn the ligands of Ru, Rh or Ir, and none confirms the model's growth from a chloride, or of a silicide or an aluminide.", "Against the tabulated enthalpies of 26 whole reactions of 12 precursors (halides, carbonyls and RuO₄), for each molecule of precursor, the mean absolute error was 1.57 eV (47% of the mean size) in rev-vdW-DF2, 1.59 (47%) in r²SCAN+rVV10, 1.94 (57%) in optB88-vdW and 1.76 (52%) in RPBE. Every one was too far uphill in every method, so the methods' spread doesn't show this error. VASP repeated three of them in all but RPBE, and was a further 0.05 to 0.36 eV uphill (2% to 13% of the error). In rev-vdW-DF2, 93 differences between them of over 0.3 eV (5.1 on average) were 15% off, and 95% had the right sign. So rev-vdW-DF2 missed our pass mark (0.5 eV and 15%). For 3 that burn two precursors' ligands, the mean absolute error was 5.53 eV (8.9% of the mean size) in rev-vdW-DF2, 4.46 (7.1%) in r²SCAN+rVV10, 5.67 (9.1%) in optB88-vdW and 4.88 (7.8%) in RPBE. So rev-vdW-DF2 missed our pass mark (the same).", "Against 15 barriers of small molecules on Ru, Rh, Ir and NiAl, derived from measurements (three are those of functionals that match molecular beams, one of them RPBE), the mean absolute error was 0.41 eV (46% of the mean size) in rev-vdW-DF2, 0.50 (55%) in r²SCAN+rVV10, 0.35 (39%) in optB88-vdW and 0.16 (18%) in RPBE. On average rev-vdW-DF2 put the 7 from the gas 0.56 eV (77%) too low, the 5 splittings on the surface 0.29 eV (31%) too low and the 3 recombinations 0.28 eV (22%) too high. In rev-vdW-DF2, 29 differences between them of over 0.2 eV (0.87 on average) were 58% off, and 86% had the right sign. So rev-vdW-DF2 missed our pass mark (0.2 eV and 25%, with differences under 50% off and 85% right in sign). RPBE met it. Trends between faces are barely tested. No measured case had a halogen, a precursor or a large ligand, or was on Mo or a silicide.", "Against 9 binding energies of H, O and small molecules on Ru, Rh and Ir, derived from measurements, the mean absolute error was 0.33 eV (29% of the mean size) in rev-vdW-DF2, 0.49 (43%) in r²SCAN+rVV10, 0.33 (29%) in optB88-vdW and 0.29 (25%) in RPBE. In rev-vdW-DF2, all of them were too strong. RPBE's error is mostly that of NH₃ and two alkanes, which it binds too weakly or not at all. In rev-vdW-DF2, 7 differences between them of over 0.2 eV (0.61 on average) were 25% off, and 100% had the right sign. So rev-vdW-DF2 missed our pass mark (0.2 eV and 25%, with differences under 50% off and 85% right in sign). Trends between faces are barely tested. No measured case had a halogen, a precursor or a large ligand, or was on Mo or a compound."], "this_network": {"fragments": 79, "steps": {"with a saddle": 107, "with no saddle on their lowest proposed path": 7, "with an estimated top": 12, "dropped, since a fragment of theirs falls apart by itself": 5}, "layers": 15}, "how_steps_are_given": "Each functional's list is the reaction energy and the barrier (electronic, in eV), and log10 of the rate constant per second at 200, 300 and 400 °C. All are for the bare face, and count from reactants that lie apart, so crowding changes them. A rate is the constant times each reactant's coverage, and a landing's is for one site at its dose's pressure. The bonds and the prefactor are rev-vdW-DF2's, and the prefactor goes with the electronic barrier at 300 °C. The lists of fastest steps rank only scissions, chosen transfers and desorption, and not additions or most other reverse steps, which may be faster.", "cycle": {"simulation": "rev-vdW-DF2's at 250 °C", "outcome": "self-limited growth, with solid C favoured", "its last cycle's balance for each Ru atom, to two figures, without traces but with side reactions, which an endless supply of gas can make huge": "0.97 RuCl2(CO)3(g) + 0.75 SiH(CH3)3(g) → Ru(s) + 0.13 SiCl(CH3)3(g) + 0.62 SiHCl3(g) + 0.93 C2H2(g) + 3 CO(g) + 1.9 H2(g)", "doubt": "For its gases to leave at 250 °C, the model's crowding has to weaken their binding: C2H2's by at least 1.3 eV. On a real face they may stay, or react in another way.", "route": "One closed route along that cycle's net flows, for one unit of Ru. Others run beside it, so its net reaction needn't be the balance.", "net": {"reaction": "RuCl2(CO)3(g) + 2/3 SiH(CH3)3(g) → Ru(s) + 2/3 SiHCl3(g) + C2H2(g) + 3 CO(g) + 2 H2(g)", "electronic energy, and free energy at 200, 300 and 400 °C with each gas at 1 bar, in eV": {"rev-vdW-DF2": [4.66, 0.94, 0.29, -0.37], "r²SCAN+rVV10": [5.16, 1.44, 0.78, 0.13], "optB88-vdW": [4.6, 0.88, 0.22, -0.43], "RPBE": [4.51, 0.79, 0.14, -0.51]}, "agreement": "The functionals agree on the sign at 300 °C, where they differ by up to 0.64 eV, or 179% of its mean size.", "by_other_methods": {"about": "Enthalpy at 298 K, partly from measurement. The gases and the solid's free atoms are in each method, in Gaussians, with rev-vdW-DF2's vibrations. The atoms condense by their elements' measured enthalpies of sublimation (CRC Handbook, 2000), and a compound forms from its elements in rev-vdW-DF2. It has no spin–orbit coupling, whose lowering of a heavy atom would put deposition further downhill. No rate or simulation uses it. Against the tabulated enthalpies of 12 reductions of gaseous halides and oxides by H₂, the mean absolute error was 0.46 eV (20% of the mean size) in ωB97M-V, 0.55 (23%) in ωB97M(2) and 0.35 (15%) in CCSD(T). So ωB97M-V missed our pass mark (0.5 eV and 15%). On the 26 reactions by which the slabs' methods were checked, the mean absolute error was 0.72 eV (21% of the mean size) in ωB97M-V, 0.85 (25%) in ωB97M(2) and 0.32 (9.4%) in CCSD(T). On the 3 that burn ligands, the mean absolute error was 1.68 eV (2.7% of the mean size) in ωB97M-V, 1.68 (2.7%) in ωB97M(2) and 0.32 (2.1%) in CCSD(T) (on the 1 that gave a value). No scored case had Rh or Ir.", "enthalpy_at_25_°C_eV": {"CCSD(T)": 2.95, "ωB97M-V": 2.75, "ωB97M(2)": 3.44}}}, "doses": [{"dose": "[RuCl2(CO)3]2", "sum": "RuCl2(CO)3(g) + 2/3 SiCl* + 2/3 CHC* → Ru(s) + 2/3 SiHCl3(g) + 3 CO(g) + 2/3 C2* + 2/3 Cl*", "steps": [{"step": "RuCl2(CO)3(g) → RuCl2(CO)3*", "rev-vdW-DF2": [-4.84, 0.0, 1.3, 2.9, 3.6], "r²SCAN+rVV10": [-5.38, 0.0, 0.2, 2.0, 3.1], "optB88-vdW": [-4.75, 0.0, 0.9, 2.5, 3.5], "RPBE": [-2.7, 0.0, 3.7, 3.7, 3.6]}, {"step": "RuCl2(CO)3* → RuCl2(CO)2* + CO*", "note": "In DFT further bonds parted beyond its top.", "rev-vdW-DF2": [-0.64, 0.2, 10.5, 10.9, 11.1], "r²SCAN+rVV10": [-0.75, 0.15, 11.0, 11.3, 11.5], "optB88-vdW": [-0.64, 0.2, 10.5, 10.9, 11.1], "RPBE": [-0.65, 0.19, 10.6, 11.0, 11.2], "bonds_at_the_saddle": "Ru–C 3.13 Å", "log10_prefactor": 12.7}, {"step": "RuCl2(CO)2* → RuCl2(CO)* + CO*", "rev-vdW-DF2": [0.32, 0.51, 8.2, 9.2, 9.8], "r²SCAN+rVV10": [0.33, 0.54, 7.9, 8.9, 9.6], "optB88-vdW": [0.36, 0.52, 8.2, 9.1, 9.8], "RPBE": [0.26, 0.52, 8.1, 9.1, 9.7], "bonds_at_the_saddle": "Ru–C 3.18 Å", "log10_prefactor": 13.7}, {"step": "RuCl2(CO)* → RuCl2* + CO*", "rev-vdW-DF2": [-0.4, 0.15, 11.1, 11.4, 11.7], "r²SCAN+rVV10": [-0.45, 0.12, 11.4, 11.7, 11.9], "optB88-vdW": [-0.48, 0.1, 11.7, 11.9, 12.1], "RPBE": [-0.68, 0.0, 12.7, 12.7, 12.8], "bonds_at_the_saddle": "Ru–C 2.41 Å", "log10_prefactor": 12.7}, {"step": "RuCl2* → RuCl* + Cl*", "rev-vdW-DF2": [-0.32, 0.3, 9.5, 10.0, 10.4], "r²SCAN+rVV10": [-0.29, 0.32, 9.3, 9.9, 10.3], "optB88-vdW": [-0.29, 0.33, 9.2, 9.8, 10.2], "RPBE": [-0.48, 0.38, 8.6, 9.3, 9.8], "bonds_at_the_saddle": "Ru–Cl 3.02 Å", "log10_prefactor": 12.7}, {"step": "RuCl* → Ru* + Cl*", "rev-vdW-DF2": [-0.14, 0.43, 7.8, 8.6, 9.1], "r²SCAN+rVV10": [-0.18, 0.39, 8.2, 8.9, 9.4], "optB88-vdW": [-0.07, 0.47, 7.3, 8.2, 8.8], "RPBE": [0.21, 0.77, 4.1, 5.5, 6.5], "bonds_at_the_saddle": "Ru–Cl 2.69 Å", "log10_prefactor": 12.3}, {"step": "SiCl* + Cl* → SiCl2*", "times": "2/3", "rev-vdW-DF2": [0.84, 0.92, 3.1, 4.8, 6.1], "r²SCAN+rVV10": [0.92, 1.0, 2.3, 4.2, 5.5], "optB88-vdW": [0.77, 0.87, 3.7, 5.3, 6.4], "RPBE": [0.71, 0.83, 4.1, 5.6, 6.7], "bonds_at_the_saddle": "Cl–Si 2.55 Å", "log10_prefactor": 13.0}, {"step": "SiCl2* + Cl* → SiCl3*", "times": "2/3", "rev-vdW-DF2": [0.85, 0.98, 2.6, 4.4, 5.7], "r²SCAN+rVV10": [0.92, 1.09, 1.4, 3.4, 4.8], "optB88-vdW": [0.78, 0.92, 3.1, 4.8, 6.1], "RPBE": [0.76, 0.97, 2.6, 4.4, 5.7], "bonds_at_the_saddle": "Si–Cl 2.55 Å", "log10_prefactor": 13.0}, {"step": "CHC* → C2* + H*", "times": "2/3", "rev-vdW-DF2": [0.48, 1.31, 0.7, 2.9, 4.5], "r²SCAN+rVV10": [0.42, 1.31, 0.7, 2.9, 4.5], "optB88-vdW": [0.52, 1.35, 0.3, 2.6, 4.2], "RPBE": [0.55, 1.37, 0.0, 2.4, 4.0], "bonds_at_the_saddle": "C–H 1.60 Å", "log10_prefactor": 14.4}, {"step": "SiCl3* + H* → SiHCl3*, with no saddle by assumption", "times": "2/3", "note": "Many starts of SiHCl3* fell apart as they relaxed on the learned potential PET-MAD, so the simulation lets it split and rejoin with no saddle, beside any path that has one. DFT didn't test that.", "reaction_energy_eV": {"rev-vdW-DF2": 2.09, "r²SCAN+rVV10": 2.19, "optB88-vdW": 1.94, "RPBE": 2.1}}, {"step": "SiHCl3* → SiHCl3(g)", "times": "2/3", "rev-vdW-DF2": [0.57, 0.57, 10.8, 11.6, 12.2], "r²SCAN+rVV10": [0.82, 0.82, 8.0, 9.4, 10.3], "optB88-vdW": [0.6, 0.6, 10.4, 11.4, 12.0], "RPBE": [-0.76, 0.0, 13.0, 13.1, 13.1], "log10_prefactor": 16.6}, {"step": "CO* → CO(g)", "times": "3", "rev-vdW-DF2": [2.03, 2.03, -5.3, -1.7, 0.8], "r²SCAN+rVV10": [2.22, 2.22, -7.3, -3.4, -0.6], "optB88-vdW": [1.99, 1.99, -4.8, -1.3, 1.1], "RPBE": [1.65, 1.65, -1.2, 1.7, 3.7], "log10_prefactor": 16.2}, {"step": "Ru* → Ru(s)", "reaction_energy_eV": {"rev-vdW-DF2": -1.34, "r²SCAN+rVV10": -1.37, "optB88-vdW": -1.26, "RPBE": -1.24}}]}, {"dose": "SiH(CH3)3", "sum": "2/3 SiH(CH3)3(g) + 2/3 C2* + 2/3 Cl* → C2H2(g) + 2 H2(g) + 2/3 SiCl* + 2/3 CHC*", "steps": [{"step": "SiH(CH3)3(g) → SiH(CH3)3*", "times": "2/3", "rev-vdW-DF2": [-0.42, 0.0, 5.0, 4.9, 4.9], "r²SCAN+rVV10": [-0.57, 0.0, 5.0, 4.9, 4.9], "optB88-vdW": [-0.51, 0.0, 5.0, 4.9, 4.9], "RPBE": [0.35, 0.35, -1.5, -0.7, 0.0]}, {"step": "SiH(CH3)3* → Si(CH3)3* + H*, with no saddle by assumption", "times": "2/3", "note": "Many starts of SiH(CH3)3* fell apart as they relaxed on the learned potential PET-MAD, so the simulation lets it split and rejoin with no saddle, beside any path that has one. DFT didn't test that.", "reaction_energy_eV": {"rev-vdW-DF2": -1.41, "r²SCAN+rVV10": -1.64, "optB88-vdW": -1.14, "RPBE": -0.78}}, {"step": "Si(CH3)3* → Si(CH3)2* + CH3*", "times": "2/3", "rev-vdW-DF2": [-0.53, 0.17, 10.9, 11.2, 11.4], "r²SCAN+rVV10": [-0.56, 0.16, 10.9, 11.2, 11.4], "optB88-vdW": [-0.43, 0.19, 10.6, 11.0, 11.2], "RPBE": [-0.43, 0.22, 10.3, 10.7, 11.0], "bonds_at_the_saddle": "Si–C 2.21 Å", "log10_prefactor": 12.7}, {"step": "Si(CH3)2* + Cl* → SiCl(CH3)2*", "times": "2/3", "rev-vdW-DF2": [0.7, 0.7, 5.8, 7.2, 8.1], "r²SCAN+rVV10": [0.83, 0.83, 4.5, 6.1, 7.2], "optB88-vdW": [0.55, 0.59, 6.9, 8.1, 8.9], "RPBE": [0.47, 0.59, 7.0, 8.1, 8.9], "bonds_at_the_saddle": "Si–Cl 2.58 Å", "log10_prefactor": 13.3}, {"step": "SiCl(CH3)2* → SiClCH3* + CH3*", "times": "2/3", "rev-vdW-DF2": [-0.49, 0.26, 9.7, 10.1, 10.4], "r²SCAN+rVV10": [-0.58, 0.2, 10.3, 10.6, 10.8], "optB88-vdW": [-0.3, 0.38, 8.4, 9.0, 9.5], "RPBE": [-0.23, 0.47, 7.4, 8.3, 8.8], "bonds_at_the_saddle": "Si–C 2.21 Å", "log10_prefactor": 12.4}, {"step": "SiClCH3* → SiCl* + CH3*", "times": "2/3", "rev-vdW-DF2": [-0.11, 0.69, 5.4, 6.6, 7.5], "r²SCAN+rVV10": [-0.15, 0.68, 5.5, 6.7, 7.6], "optB88-vdW": [0.01, 0.73, 5.0, 6.3, 7.2], "RPBE": [0.03, 0.72, 5.1, 6.4, 7.3], "bonds_at_the_saddle": "C–Si 2.30 Å", "log10_prefactor": 12.7}, {"step": "CH3* → CH2* + H*", "times": "2", "rev-vdW-DF2": [-0.19, 0.44, 9.4, 10.0, 10.5], "r²SCAN+rVV10": [-0.24, 0.43, 9.4, 10.0, 10.5], "optB88-vdW": [-0.13, 0.49, 8.8, 9.6, 10.1], "RPBE": [-0.12, 0.48, 8.9, 9.6, 10.1], "bonds_at_the_saddle": "C–H 1.59 Å", "log10_prefactor": 13.8}, {"step": "CH2* → CH* + H*", "times": "2", "rev-vdW-DF2": [-0.59, 0.07, 12.9, 12.9, 13.0], "r²SCAN+rVV10": [-0.65, 0.06, 13.0, 13.0, 13.0], "optB88-vdW": [-0.57, 0.08, 12.7, 12.8, 12.8], "RPBE": [-0.55, 0.07, 12.8, 12.9, 12.9], "bonds_at_the_saddle": "C–H 1.50 Å", "log10_prefactor": 13.5}, {"step": "C2* + H* → CHC*", "times": "2/3", "rev-vdW-DF2": [-0.48, 0.82, 4.7, 6.3, 7.4], "r²SCAN+rVV10": [-0.42, 0.89, 4.1, 5.7, 6.9], "optB88-vdW": [-0.52, 0.83, 4.7, 6.3, 7.3], "RPBE": [-0.55, 0.82, 4.8, 6.3, 7.4], "bonds_at_the_saddle": "C–H 1.60 Å", "log10_prefactor": 13.5}, {"step": "2 CH* → C2H2*", "rev-vdW-DF2": [0.42, 1.22, -0.2, 2.1, 3.7], "r²SCAN+rVV10": [0.53, 1.34, -1.6, 1.0, 2.7], "optB88-vdW": [0.45, 1.23, -0.4, 2.0, 3.6], "RPBE": [0.38, 1.17, 0.3, 2.5, 4.1], "bonds_at_the_saddle": "C–C 2.09 Å", "log10_prefactor": 12.8}, {"step": "C2H2* → C2H2(g)", "rev-vdW-DF2": [3.22, 3.22, -17.1, -11.2, -7.1], "r²SCAN+rVV10": [3.5, 3.5, -20.1, -13.7, -9.2], "optB88-vdW": [3.0, 3.0, -14.8, -9.3, -5.5], "RPBE": [2.42, 2.42, -8.7, -4.2, -1.1], "log10_prefactor": 17.1}, {"step": "2 H* → H2*, with no saddle by assumption", "times": "2", "note": "Many starts of H2* fell apart as they relaxed on the learned potential PET-MAD, so the simulation lets it split and rejoin with no saddle, beside any path that has one. DFT didn't test that.", "reaction_energy_eV": {"rev-vdW-DF2": 0.71, "r²SCAN+rVV10": 0.77, "optB88-vdW": 0.67, "RPBE": 0.66}}, {"step": "H2* → H2(g)", "times": "2", "rev-vdW-DF2": [0.52, 0.52, 9.1, 9.9, 10.5], "r²SCAN+rVV10": [0.69, 0.69, 7.3, 8.5, 9.3], "optB88-vdW": [0.44, 0.44, 9.9, 10.6, 11.1], "RPBE": [0.28, 0.28, 11.6, 12.0, 12.3], "log10_prefactor": 14.5}]}]}, "competing_reactions": {"fastest_steps_of_each_reactant_and_ligand": {"RuCl2(CO)3*": [{"step": "RuCl2(CO)3* → RuCl(CO)3* + Cl*", "note": "In DFT further bonds parted beyond its top.", "rev-vdW-DF2": [-0.9, 0.03, 12.0, 12.1, 12.1], "r²SCAN+rVV10": [-1.03, 0.02, 12.1, 12.1, 12.1], "optB88-vdW": [-0.8, 0.03, 12.0, 12.0, 12.1], "RPBE": [-0.64, 0.01, 12.2, 12.2, 12.2], "bonds_at_the_saddle": "Ru–Cl 3.18 Å", "log10_prefactor": 12.3}, {"step": "RuCl2(CO)3* → RuCl2(CO)2* + CO*", "values": "as above"}, {"step": "RuCl2(CO)3* + Si* → RuCl(CO)3* + SiCl*", "note": "Its top isn't a converged saddle, but is held where a learned potential's was. In DFT further bonds parted beyond its top.", "rev-vdW-DF2": [-0.53, 0.56, 6.2, 7.2, 7.9], "r²SCAN+rVV10": [-0.61, 0.51, 6.7, 7.6, 8.3], "optB88-vdW": [-0.48, 0.61, 5.6, 6.7, 7.5], "RPBE": [-0.7, 0.65, 5.2, 6.4, 7.2], "log10_prefactor": 12.1}, {"step": "RuCl2(CO)3* → RuCl2(CO)3(g)", "rev-vdW-DF2": [4.84, 4.84, -33.4, -24.5, -18.3], "r²SCAN+rVV10": [5.38, 5.38, -39.2, -29.3, -22.4], "optB88-vdW": [4.75, 4.75, -32.5, -23.7, -17.6], "RPBE": [2.7, 2.7, -10.6, -5.7, -2.3], "log10_prefactor": 18.0}], "SiH(CH3)3*": [{"step": "SiH(CH3)3* → Si(CH3)3* + H*, with no saddle by assumption", "values": "as above"}, {"step": "SiH(CH3)3* → SiH(CH3)3(g)", "rev-vdW-DF2": [0.42, 0.42, 11.2, 11.8, 12.3], "r²SCAN+rVV10": [0.57, 0.57, 9.6, 10.5, 11.1], "optB88-vdW": [0.51, 0.51, 10.3, 11.1, 11.6], "RPBE": [-0.35, 0.0, 13.0, 13.1, 13.1], "log10_prefactor": 15.6}, {"step": "SiH(CH3)3* → Si(CH3)3* + H*", "rev-vdW-DF2": [-1.41, 0.14, 11.4, 11.7, 11.9], "r²SCAN+rVV10": [-1.64, 0.17, 11.1, 11.4, 11.7], "optB88-vdW": [-1.14, 0.13, 11.6, 11.8, 12.0], "RPBE": [-0.78, 0.0, 12.9, 12.9, 12.9], "bonds_at_the_saddle": "Si–H 1.50 Å", "log10_prefactor": 12.9}], "CO*": [{"step": "CO* → CO(g)", "values": "as above"}, {"step": "CO* → C* + O*", "rev-vdW-DF2": [-0.25, 2.03, -8.7, -5.1, -2.5], "r²SCAN+rVV10": [-0.44, 2.07, -9.1, -5.4, -2.8], "optB88-vdW": [-0.18, 2.13, -9.8, -5.9, -3.2], "RPBE": [0.21, 2.42, -12.9, -8.5, -5.4], "bonds_at_the_saddle": "C–O 1.77 Å", "log10_prefactor": 12.8}]}, "the_precursor_alone": {"about": "One dose and purge of the precursor on the clean face at 400 °C, in rev-vdW-DF2's simulation.", "gases_given_off_less_taken_up_per_nm2": {"CO(g)": 67, "RuCl2(CO)3(g)": -22, "Cl2(g)": 18, "[RuCl2(CO)3]2(g)": -0.29, "RuCl3(g)": 0.028}, "left_on_each_nm2": {"Cl*": 7.8}, "doubt": "For its gases to leave at 400 °C, the model's crowding has to weaken their binding: Cl2's by at least 2.9 eV. On a real face they may stay, or react in another way.", "one_of_its_routes": "RuCl2(CO)3(g) → Ru(s) + Cl2(g) + 3 CO(g)", "steps": [{"step": "RuCl2(CO)3(g) → RuCl2(CO)3*", "values": "as above"}, {"step": "RuCl2(CO)3* → RuCl2(CO)2* + CO*", "values": "as above"}, {"step": "RuCl2(CO)2* → RuCl2(CO)* + CO*", "values": "as above"}, {"step": "RuCl2(CO)* → RuCl2* + CO*", "values": "as above"}, {"step": "RuCl2* → RuCl* + Cl*", "values": "as above"}, {"step": "RuCl* → Ru* + Cl*", "values": "as above"}, {"step": "CO* → CO(g)", "times": "3", "values": "as above"}, {"step": "2 Cl* → Cl2(g)", "note": "No minimum was found for Cl2*, whose pieces stand for it.", "rev-vdW-DF2": [5.22, 5.22, -38.9, -29.4, -22.7], "r²SCAN+rVV10": [5.78, 5.78, -44.9, -34.3, -26.9], "optB88-vdW": [5.14, 5.14, -38.1, -28.7, -22.1], "RPBE": [4.19, 4.19, -28.0, -20.4, -15.0], "log10_prefactor": 16.5}, {"step": "Ru* → Ru(s)", "values": "as above"}]}, "by_thermodynamics": {"about": "Each reactant's most favourable overall reaction by itself or with the film, whatever its rate, among the calculated solids and this network's gases, by rev-vdW-DF2's free energy at 300 °C.", "[RuCl2(CO)3]2": {"reaction": "[RuCl2(CO)3]2(g) → 2 Ru(s) + 3 C(s) + 3 CO2(g) + 2 Cl2(g)", "electronic energy, and free energy at 200, 300 and 400 °C with each gas at 1 bar, in eV": {"rev-vdW-DF2": [2.17, -0.09, -0.54, -0.97], "r²SCAN+rVV10": [2.83, 0.57, 0.13, -0.3], "optB88-vdW": [2.59, 0.33, -0.11, -0.54], "RPBE": [2.49, 0.23, -0.21, -0.65]}, "agreement": "The functionals disagree on the sign at 300 °C, where they differ by up to 0.67 eV, or 271% of its mean size."}, "SiH(CH3)3": {"reaction": "Ru(s) + SiH(CH3)3(g) → RuSi(s) + 1/2 C(s) + 5/2 CH4(g)", "electronic energy, and free energy at 200, 300 and 400 °C with each gas at 1 bar, in eV": {"rev-vdW-DF2": [-1.58, -2.31, -2.47, -2.61], "r²SCAN+rVV10": [-1.66, -2.39, -2.54, -2.69], "optB88-vdW": [-1.34, -2.07, -2.23, -2.37], "RPBE": [-1.55, -2.28, -2.44, -2.58]}, "agreement": "The functionals agree on the sign at 300 °C, where they differ by up to 0.31 eV, or 13% of its mean size."}}, "decomposition_in_the_gas": {"method": "Single points in Gaussian bases in our DFT code, on PBE0-D3(BJ) structures, for the single steps that a search with the learned potential OrbMol-v2 found likeliest. Saddles have transition-state theory's rates, and bonds that break without one a ceiling, from rejoining at every collision. The rates are for 10 Pa of the vapour in 100 Pa of N2, and are forward ones alone, so less is lost where the products rejoin. Surfaces, chains and routes of several steps aren't counted, and can be far faster. Against 5 measured rates of silanes' and aluminium alkyls' eliminations at high pressure, the rates were off by a mean factor of 18.1 in ωB97M-V, 19.8 in PBE0-D3(BJ) and 86.0 in r²SCAN-D4. As free-energy barriers, in ωB97M-V, 8 differences between them of over 0.2 eV (0.68 on average) were 29% off, and 100% had the right sign. So ωB97M-V missed our pass mark (tenfold, with differences under 50% off and 85% right in sign). No transition metal's rate was checked, nor the slowing at low pressure. These rates aren't in the simulation.", "[RuCl2(CO)3]2": {"fastest_at_400_°C": "Ru2Cl4(CO)6 → Ru2Cl4(CO)5 + CO", "doubts": ["Some of these results are doubtful; see the notes after them."], "log10 of a ceiling on the calculated channels' forward rate per second at 200, 300 and 400 °C": {"ωB97M-V": [6.9, 6.8, 6.8], "PBE0-D3(BJ)": [6.9, 6.8, 6.4], "r²SCAN-D4": [6.8, 6.8, 6.2], "ωB97M(2)": [6.9, 6.8, 6.8], "CCSD(T)": [6.9, 6.8, 6.8]}, "note": "The rate also counts the bridged molecule's own channels, which fade as it splits, so it can fall with temperature.", "notes_on_the_results": {"doubts": ["The splitting of Ru2Cl4(CO)6 isn't counted as decomposition. In ωB97M-V, under 0.1% of the formula units in 10 Pa are single RuCl2(CO)3 at 100 °C, and 6.03% at 400 °C. The total lacks their reactions with each other, and the oligomers' own channels, but for a neutral ligand's loss."]}}, "SiH(CH3)3": {"fastest_at_400_°C": "SiH(CH3)3 → Si(CH3)2 + CH4", "log10 of the calculated channels' forward rate per second at 200, 300 and 400 °C": {"ωB97M-V": [-21.5, -15.3, -10.8], "PBE0-D3(BJ)": [-20.0, -14.0, -9.5], "r²SCAN-D4": [-19.3, -13.0, -8.4], "ωB97M(2)": [-22.0, -15.7, -11.0], "CCSD(T)": [-21.1, -14.9, -10.3]}}}}, "simulated_growth": {"about": "Simulated every 25 °C. Growth is the metal's atoms a nm² in the last cycle, and counts from 0.15. It's unlimited, as in chemical vapour deposition, if it's over 30 or if a dose of the precursor by itself still deposits over a quarter as much after 200 to 1,900 s of it, on the shared steps, which lack any traps or routes that this cycle's add. That deposit may then still be changing, by tenfold or more. What one reactant deposits otherwise is named at about that share, and etching is a net loss of the metal. Such rates assume an endless supply of gas. Self-limited growth needn't be saturated, since the cycle may clear the residues that stop a reactant by itself. A window is where growth is self-limited, the metal's share of the deposit is within 9 at.% of the film's, the precursor doesn't go on depositing with its residues, and no foreign solid is named. One is named only if it's favoured at the end of every dose (in unlimited growth, of the precursor's), among the elements and the incomplete set of compounds, nearly all binary, that were calculated. The face also has to hold over one atom a nm² of each of its foreign elements, even if only in whole ligands, so a solid may be favoured within a window too. Of several, the one that gains most for each of its atoms is named, though another may be more stable. All four functionals put every checked deposition from a halide, a carbonyl or RuO4 too far uphill, by about half of its enthalpy's mean size, so a lack of growth, or etching, may be false even where they agree.", "doubt": "The precursor's carbon has no sink in the model's main runs, so any that stays shuts the face, and limits the growth by assumption. A lack of deposition by the precursor alone, or a window's upper end, is therefore no sign that it's stable. In the other limit, if its carbon can also become graphite with no barrier, which may be too easy, the precursor alone first goes on depositing at 300 °C in rev-vdW-DF2. Only bare C atoms and chains become graphite, so any other fragments can jam the face, and delay that by over 100 K. RuCl3 (which is assumed to be as volatile as RuI3) leaves as fast as its vapour pressure in the model allows at 425 to 475 °C in rev-vdW-DF2; 375 to 550 °C in r²SCAN+rVV10; 425 to 525 °C in optB88-vdW. That rate is an upper bound, and the pressure can be several powers of ten off, so any etching, onset or end of growth there is unsure.", "rev-vdW-DF2": {"outcomes": {"50 to 150 °C": "no growth of Ru, with solid C favoured", "175 to 325 °C": "self-limited growth, with solid C favoured", "350 to 650 °C": "unlimited growth, with solid C favoured"}, "°C": [100, 150, 200, 250, 300, 350, 400], "Ru in a cycle": [0, 0.022, 1.3, 8.5, 8.8, 8.9, 9.1], "Ru from the precursor alone, with no sink for its carbon": [0, 0, 0, 0.019, 0.3, 2.7, 18], "Ru from the precursor alone, if its residues can form solids, and its carbon graphite, with no barrier": [0, 0, 0, 0.019, 0.3, 2.7, 18], "still_changing_in_the_last_cycle": "50 °C", "C left in broken ligands by its first dose": [0, 0, 0, 0, 0, 0, 0], "at_150_°C_where_the_cycles_give_no_growth": {"left_on_each_nm2": {"CH*": 15, "SiCl*": 6.7, "SiCl3*": 0.36, "CCO*": 0.22}, "most_limiting_step": "None was confirmed. Making CO* → CO(g) ten times faster both ways raises the growth a few cycles later from 0.022 to 0.041, the most of 18 tried that pile up no residue, but that gain fades. Over the last 20 of 200 more cycles the mean growth is 0.036 with that haste, and 0.026 without. No other step was followed so long."}}, "r²SCAN+rVV10": {"outcomes": {"50 to 200 °C": "no growth of Ru, with solid C favoured", "225 to 400 °C": "self-limited growth, with solid C favoured", "425 to 650 °C": "unlimited growth, with solid C favoured"}, "°C": [100, 150, 200, 250, 300, 350, 400], "Ru in a cycle": [0, 0, 0.15, 4.8, 8.7, 8.1, 9.7], "Ru from the precursor alone, with no sink for its carbon": [0, 0, 0, 0, 0.011, 0.17, 1.4], "Ru from the precursor alone, if its residues can form solids, and its carbon graphite, with no barrier": [0, 0, 0, 0, 0.011, 0.17, 1.4], "C left in broken ligands by its first dose": [0, 0, 0, 0, 0, 0, 0], "at_200_°C_where_the_cycles_give_no_growth": {"left_on_each_nm2": {"CH*": 15, "SiCl*": 7.7, "H*": 0.61, "CHC*": 0.26}, "most_limiting_step": "C2H2* → C2H2(g), in the dose and purge of SiH(CH3)3. Its barrier on the bare face is 3.50 eV. Made ten times faster both ways, it raises the growth a few cycles later from 0.15 to 0.56, the most of 15 tried that pile up no residue. Over the last 20 of 200 more cycles the mean growth is 0.55 with that haste, and 0.15 without."}}, "optB88-vdW": {"outcomes": {"50 to 125 °C": "no growth of Ru, with solid C favoured", "150 to 350 °C": "self-limited growth, with solid C favoured", "375 to 650 °C": "unlimited growth, with solid C favoured"}, "°C": [100, 150, 200, 250, 300, 350, 400], "Ru in a cycle": [0.014, 0.34, 2.6, 8.6, 9.2, 9.4, 9.5], "Ru from the precursor alone, with no sink for its carbon": [0, 0, 0, 0.0072, 0.14, 1.5, 12], "Ru from the precursor alone, if its residues can form solids, and its carbon graphite, with no barrier": [0, 0, 0, 0.0072, 0.14, 1.5, 12], "C left in broken ligands by its first dose": [0, 0, 0, 0, 0, 0, 0], "at_125_°C_where_the_cycles_give_no_growth": {"left_on_each_nm2": {"CH*": 7.8, "SiCl3*": 3.1, "Cl*": 2.5, "CCO*": 1.8}}}, "RPBE": {"outcomes": {"50 to 100 °C": "no growth of Ru, with solid C favoured", "125 to 175 °C": "no growth of Ru", "200 to 250 °C": "self-limited growth", "275 to 400 °C": "self-limited growth, with solid C favoured", "425 to 650 °C": "unlimited growth, with solid C favoured"}, "°C": [100, 150, 200, 250, 300, 350, 400], "Ru in a cycle": [0.021, 0, 0.19, 2.8, 5.7, 6.6, 9.9], "Ru from the precursor alone, with no sink for its carbon": [0, 0, 0, 0, 0.038, 0.3, 1.9], "Ru from the precursor alone, if its residues can form solids, and its carbon graphite, with no barrier": [0, 0, 0, 0, 0.038, 0.3, 1.9], "still_changing_in_the_last_cycle": "100 °C", "earlier_cycles_that_did_grow_where_the_last_doesn't,_if_ten_or_more": {"150 °C": 15}, "C left in broken ligands by its first dose": [0, 0, 0, 0, 0, 0, 0], "at_175_°C_where_the_cycles_give_no_growth": {"left_on_each_nm2": {"Cl*": 6.9, "SiCl3*": 3.0, "SiCl2*": 0.57}, "most_limiting_step": "Si(CH3)3* + Cl* → SiCl(CH3)3*, in the dose and purge of SiH(CH3)3. Its barrier on the bare face is 1.40 eV. Made ten times faster both ways, it raises the growth a few cycles later from 0.021 to 0.061, the most of 20 tried that pile up no residue. Over the last 20 of 200 more cycles the mean growth is 0.057 with that haste, and 0.021 without."}}, "rev-vdW-DF2, if every adsorbate crowds every other": {"50 to 275 °C": "no growth of Ru", "300 to 500 °C": "unlimited growth", "525 to 650 °C": "unlimited growth, with solid C favoured"}, "rev-vdW-DF2, if a metal atom can join or leave the film with one halogen, as at a kink": {"50 to 150 °C": "no growth of Ru, with solid C favoured", "175 to 325 °C": "self-limited growth, with solid C favoured", "350 to 650 °C": "unlimited growth, with solid C favoured"}}, "one_simulated_cycle": {"about": "Cycle 6 of rev-vdW-DF2's simulation at 250 °C, on each nm². Only the largest amounts are given.", "doses": [{"dose": "[RuCl2(CO)3]2", "gases_given_off_less_taken_up": {"CO(g)": 24, "RuCl2(CO)3(g)": -8.2, "SiHCl3(g)": 4.4, "C2H2(g)": 1.9, "[RuCl2(CO)3]2(g)": -0.14, "SiCl4(g)": 0.045, "H2(g)": 0.037}, "left_after_its_purge": {"SiCl3*": 3.4, "C2*": 2.8, "CH*": 1.4, "CHC*": 1.4, "Cl*": 1.3, "CCO*": 1.1}}, {"dose": "SiH(CH3)3", "gases_given_off_less_taken_up": {"H2(g)": 16, "SiH(CH3)3(g)": -6.4, "C2H2(g)": 6.0, "SiCl(CH3)3(g)": 1.1, "CO(g)": 1.1, "SiHCl3(g)": 0.82}, "left_after_its_purge": {"CH*": 8.3, "SiCl*": 7.9, "CHC*": 2.7, "C2*": 0.4, "Cl*": 0.079}}]}, "simulated_window_up_to_400_°C": {"rev-vdW-DF2": "none", "r²SCAN+rVV10": "none", "optB88-vdW": "none", "RPBE": "200 to 250 °C", "agreement": "The functionals disagree on whether there is one.", "rev-vdW-DF2, if every adsorbate crowds every other": "none", "rev-vdW-DF2, if a metal atom can join or leave the film with one halogen, as at a kink": "none", "what the precursor's own deposition leaves of each window if its carbon can also become graphite with no barrier": {"RPBE": "200 to 250 °C"}, "self-limited growth, without the window's other conditions": {"rev-vdW-DF2": "175 to 325 °C", "r²SCAN+rVV10": "225 to 400 °C", "optB88-vdW": "150 to 350 °C", "RPBE": "200 to 400 °C"}}}